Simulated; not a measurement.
{"formula": "Cs3Ca2I2Br5", "space_group": "I4/mmm", "property": "band gap under pressure", "method": {"name": "r²SCAN+rVV10, from cells of slightly less and more volume with the shape and atoms relaxed, at 0 K", "program": "dft", "known_error": "In our tests of r²SCAN on nine mostly stiff crystals without moments, the gap's dE/d ln V was on average 1.0 eV from the measured one and its dE/dP 7 meV per GPa, though a soft crystal's error per GPa can be many times that."}, "notes": ["The slopes leave out spin–orbit coupling, which can change them.", "The remaining notes are on the crystal's structure and ground state.", "The gap of a halide in r²SCAN+rVV10 is typically 25 to 35% too narrow, by our tests.", "With spin–orbit coupling a gap in r²SCAN+rVV10 is usually too narrow, so it needn't be nearer the real one than the gap without."], "caution": "Some of these results are doubtful; see the notes after them.", "values": {"gap_slope_with_pressure_meV_per_GPa": null, "gap_slope_with_log_volume_eV": null, "least_direct_gap_slope_with_log_volume_eV": null, "hydrostatic_bulk_modulus_GPa": 18.6}, "structure": {"cell": {"a": 5.656, "c": 30.134}, "sites": [["Cs", "2a", 0, 0, 0], ["Cs", "4e", 0, 0, 0.1764], ["Ca", "4e", 0, 0, 0.4053], ["I", "4e", 0, 0, 0.3027], ["Br", "2b", 0, 0, 0.5], ["Br", "8g", 0, 0.5, 0.0912]], "relaxed_in": "r²SCAN+rVV10", "starting_structure": "a calculated one from the Alexandria database"}, "ground_state": {"method": "r²SCAN+rVV10", "program": "dft", "energy_above_hull_meV_per_atom": 0, "band_gap_eV": 4.82, "band_gap_with_spin_orbit_eV": 4.55, "magnetic_order": "none"}, "notes_on_the_results": {"notes": ["With 2% less and more volume (steps of 0.02 in ln V), and the shape and atoms relaxed, the pressure changes by +0.39 and −0.35 GPa, which is a bulk modulus of 18.6 GPa. Each 1% of volume changes a by 0.30% and c by 0.41%.", "The r²SCAN+rVV10 gap changes by −19 meV when squeezed and by +2 meV when stretched. Those make no single slope. The squeezed side alone gives a dE/d ln V of 0.96 eV and the stretched side 0.11, and neither counts as a result.", "The least direct gap changes by −18 meV when squeezed and by +1 meV when stretched. Those make no single slope. The squeezed side alone gives a dE/d ln V of 0.90 eV and the stretched side 0.04, and neither counts as a result."]}, "run_times": {"this_property": ["r²SCAN+rVV10 relaxation in a fixed cell, 5 runs (12 atoms, 100 k-points): from 8 s (1 step) to 17 s (2 steps) on 16 vCPUs (Intel Xeon), summing to 67 s.", "r²SCAN+rVV10 single point with band energies, 3 runs (12 atoms, 25 k-points, bands at 30 k-points): 11 to 19 s each on 16 vCPUs (Intel Xeon), summing to 42 s.", "Together these used 29 vCPU-minutes."]}}